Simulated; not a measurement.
{"formula": "CsCoRhCl6", "space_group": "C2", "property": "orbital make-up of the electronic states", "method": {"name": "r²SCAN+U+rVV10 (U = 2.3 eV on Co), with Löwdin's projections of the states", "program": "our DFT code", "known_error": "In our tests on eleven compounds of Cr to Ni, VASP's U, which acts on other orbitals than our DFT code's, gave the d states 1 to 9 points more of the valence edge, in one made the lowest empty state another band's, and moved the d states' centre up by up to 0.4 eV and the anion's p down by up to 0.6 in the five where those were compared, while another choice of orbitals often changes a share by 10 to 60% of itself."}, "notes": ["Our DFT code projects the states on free atoms' orbitals, made orthogonal by Löwdin's method, and our own script averages over energy, so counts and shares are approximate.", "A shell's centre is the mean energy of the middle 80% of its filled states, over all its element's atoms, and its marks are the means around their 10% and 90% points. Its count includes its share of the bonds, so a formally empty shell has one too.", "Energies are from the valence-band top, and states are counted down to −12 eV, or −17 for Cs 5p and Cl 3p. A shell may have gaps between its marks, so its centre is a mean and needn't be a level. Weight in a distant band can pull a mark far out, and the centre too.", "The U lowers the filled states of the shell that it acts on and raises the empty ones, so these figures depend on its size.", "The shares of the highest filled and the lowest empty state are means over any states that are degenerate with them. Those within 0.3 eV can differ, since a flatter band nearby can outweigh that state.", "The rest of the states lies in shells that aren't named, such as most elements' outer s, or in no orbital, as between the atoms. Most metals' empty p shells aren't projected on, so their neighbours' counts and shares take in part of that weight.", "The empty d shell of Cs isn't projected on, so the other atoms' shares take in part of that weight.", "These states are calculated without spin–orbit coupling, which would split Cs 5p.", "The remaining notes are on the crystal's structure and ground state.", "The crystal's structure is within 0.1 Å of space group P312.", "In our tests on five chlorides and bromides, the gap in r²SCAN with a U was up to 1.5 eV too narrow.", "r²SCAN+U+rVV10 can choose the wrong magnetic order, or give one to a crystal that really has none.", "With a U, an order of the d orbitals can distort a crystal far more than it really does."], "caution": "The crystal's structure or ground state is in some doubt; see the notes after the results.", "values": {"filled_shells": {"Cs 5p": {"electrons_per_atom": 6.0, "centre_eV": -7.14, "lower_mark_eV": -7.2, "upper_mark_eV": -6.7}, "Co 3d": {"electrons_per_atom": 7.2, "centre_eV": -3.3, "lower_mark_eV": -5.2, "upper_mark_eV": -0.9}, "Rh 4d": {"electrons_per_atom": 7.6, "centre_eV": -2.01, "lower_mark_eV": -4.5, "upper_mark_eV": -0.1}, "Cl 3p": {"electrons_per_atom": 5.5, "centre_eV": -2.64, "lower_mark_eV": -4.6, "upper_mark_eV": -0.8}}, "shares_within_0.3_eV_of_the_valence_band_top_percent": {"Rh 4d": 55, "Cl 3p": 41, "Co 3d": 2, "the rest": 2}, "shares_within_0.3_eV_of_the_conduction_band_bottom_percent": {"Rh 4d": 50, "Cl 3p": 41, "Co 3d": 2, "the rest": 6}, "shares_of_the_highest_filled_state_percent": {"Rh 4d": 50, "Cl 3p": 43, "Co 3d": 5, "the rest": 1}, "shares_of_the_lowest_empty_state_percent": {"Rh 4d": 49, "Cl 3p": 38, "Co 3d": 5, "the rest": 8}, "other_spins_edge_below_the_valence_band_top_eV": 0.04, "other_spins_edge_above_the_conduction_band_bottom_eV": 0.01, "top_and_bottom_have_opposite_spins": false}, "structure": {"cell": {"a": 6.151, "b": 10.719, "c": 7.854, "beta": 90.02}, "sites": [["Cs", "2a", 0, 0, 0], ["Co", "2b", 0, 0.3327, 0.5], ["Rh", "2b", 0, 0.6658, 0.5], ["Cl", "4c", 0.1357, 0.5053, 0.3271], ["Cl", "4c", 0.1698, 0.8163, 0.3279], ["Cl", "4c", 0.1872, 0.1761, 0.3294]], "relaxed_in": "r²SCAN+U+rVV10 (U = 2.3 eV on Co)", "starting_structure": "a calculated one from the Alexandria database"}, "ground_state": {"method": "r²SCAN+U+rVV10", "program": "our DFT code", "energy_above_hull_meV_per_atom": 45, "magnetic_order": "ferromagnetic", "kind_of_order_is_decided_in_this_method": false}, "notes_on_the_results": {"notes": ["The highest energy at which Cs 5p holds most of the states is −7.08 eV, and the next band begins 1.75 eV above that.", "The remaining notes are on the crystal's structure and ground state.", "The crystal's relaxation began in space group P312 with 9 atoms in the primitive cell, and didn't keep that symmetry.", "The magnetic order is undecided, since the lowest states are too close to rank with confidence.", "The electrons with a U may settle in several states, and this is the lowest that a search found in this cell."]}, "run_times": {"this_property": ["Our DFT code, r²SCAN+U+rVV10 single point with density of states (9 atoms, 100 k-points, 847-point k-mesh for the density of states, spin-polarised): 58 s on 16 vCPUs (AMD EPYC)."]}}